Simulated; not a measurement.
{"material": "A free film of monoclinic (P2₁/c) HfO2 with (111) faces, 5 layers of cations thick, at its crystal's own lattice, with 1 × (O replaced by 2 Cl) on each face of the cell", "series": ["A free film of monoclinic (P2₁/c) HfO2 with (111) faces, 5 layers of cations thick, at its crystal's own lattice, with both faces ended alike. What changes is the ending.", "A free film of HfO2 with faces that come from the fluorite cube's {111}, 5 layers of cations thick, at its crystal's own lattice, with 1 × (O replaced by 2 Cl) on each face of the cell. What changes is the phase and its face.", "A free film of a compound in the phase monoclinic (P2₁/c) with (111) faces, 5 layers of cations thick, at its crystal's own lattice, with 1 × (O replaced by 2 Cl) on each face of the cell. What changes is the compound."], "method": "Plane-wave PAW DFT in VASP 6.6.1, with static nuclei and a 600 eV cutoff, on a neutral periodic film of Hf20O38Cl4 with 14 Å of vacuum and a dipole correction. It was cut from the crystal's r²SCAN+rVV10 structure (indexed on a cell of 5.087, 5.183 and 5.249 Å at 90.0°, 99.3° and 90.0°), with a face of 7.262 × 7.377 Å at 114.9°. Energies are on a 1×2 k-mesh that is shifted off Γ. Levels are on a 2×2 one with Γ, which can miss a band's edge, and so are HSE06's energies, as differences from r²SCAN+rVV10's. One-shot HSE06 is HSE06's energy and levels on r²SCAN+rVV10's orbitals, without self-consistency. There is no vibrational energy, substrate or electrode. The learned potential PET-MAD, with an electrostatic term of ours, relaxed 429 arrangements of a face on 1 cut of the crystal, with the inside held, and then 41 whole films. It also relaxed 11 starts made from the forms that like films take at another thickness or strain, in a smaller cell or in a like compound. With steps from PET-MAD, r²SCAN+rVV10 relaxed 4 structures, and this is the lowest that keeps the phase. The others ended +0.15, +0.15 and +0.27 eV from it. No larger cell was searched, and no other phase unless this film or a like one fell into it. Every atom was free, with no symmetry. The other functionals' values are single points on that structure and on its crystal's. By our own marks, a film keeps its phase if at most a twentieth of its middle layers' bonds break, as few are new, and as vectors they lie within 0.42 Å of the crystal's on average. A bond that moves by over 1.2 Å counts as broken.", "known_errors": ["We have no measured energy for this sort of ending.", "The crystals' ionisation energies in HSE06, one-shot or self-consistent, against 9 from photoemission on oxides and GaN: 7% off on average (our mark is 10%), and 3 are too large in size; the changes between them are 71% off (mark 50%), and 24 of 27 go the right way. This missed our marks.", "A search with twice the effort, from another seed, found a lower form, by over 0.02 J/m², in 3 of 34 films with an ending or moved ions that keep their phase. The largest gain was 0.09 J/m², or 8% of their mean surface energy.", "The records give the forms so found, but a film with no such start may have missed as much.", "In PBEsol, Quantum ESPRESSO's energies for each area differ from VASP's by 1.1% on average, in 82 of our bare films.", "On average over the 348 of our bare HfO2 films that had both, one-shot HSE06 differs from self-consistent HSE06 by 0.3% in the energy for each area, +0.05 eV (+0.6%) in the ionisation energy and +0.13 eV (+2.5%) in the gap.", "Another code, our DFT code, with its own PAW files, puts the polar, antipolar and tetragonal crystals' r²SCAN+rVV10 energies over the monoclinic's within 2.1 meV per cation of VASP's, and within 3.5%."], "thickness_at_the_crystal's_density_nm": 1.41, "r²SCAN+rVV10_phase": "Of the 56 bonds that its middle has as cut, it has broken 0, and it has made 0 new. As vectors they lie 0.03 Å from the crystal's. The coordination there is 6.7. So it keeps its phase.", "energies": {"about": "The film's energy over that of its crystal and the gases, for the area of its two faces, so it's their mean. The cell takes up 4 HCl and gives off 2 H2O, as free molecules at 0 K.", "surface_energy_J_per_m2": {"r²SCAN+rVV10": 1.148, "r²SCAN": 0.988, "PBEsol": 0.922, "LDA": 1.066, "one-shot HSE06": 0.896, "spread_as_percent_of_the_main_value": 22}, "the_compound's_usual_phase": "monoclinic (P2₁/c)", "the_film's_energy_over_that_phase's_crystal_and_the_gases_meV_per_cation": {"r²SCAN+rVV10": 348.2, "r²SCAN": 299.7, "PBEsol": 279.8, "LDA": 323.5, "one-shot HSE06": 271.8}, "coverage": "2.06 × (O replaced by 2 Cl) per nm²", "energy_of_the_change_from_the_bare_film_eV": {"for": "each (O replaced by 2 Cl)", "r²SCAN+rVV10": -1.765, "r²SCAN": -1.513, "PBEsol": -1.452, "LDA": -1.751, "one-shot HSE06": -1.38, "methods_agree_on_the_sign": "yes"}}, "r²SCAN+rVV10_stress": {"about": "The film's stress beyond its crystal's, as the mean of its two faces. It's positive where a face would shrink, and x is along the cell's first axis.", "surface_stress_N_per_m": {"xx": 3.75, "yy": 1.76, "xy": -1.01}}, "levels_eV": {"the_top's_vacuum_over_the_bottom's": {"r²SCAN+rVV10": 0.0, "r²SCAN": 0.0, "PBEsol": 0.0, "LDA": 0.0}, "about_the_edges": "Against the vacuum beside each face. The film's own edges are its last filled and first empty levels, wherever in the film they lie. The crystal's edges are those of the bulk, placed by the mean potential at the middle layers' cations, so they leave out surface states and confinement.", "the_film's_own_edges": {"r²SCAN+rVV10": {"top": {"ionisation_energy": 7.6, "electron_affinity": 3.63}, "bottom": {"ionisation_energy": 7.6, "electron_affinity": 3.63}, "gap": 3.97}, "one-shot HSE06": {"top": {"ionisation_energy": 8.28, "electron_affinity": 3.16}, "bottom": {"ionisation_energy": 8.28, "electron_affinity": 3.17}, "gap": 5.11}}, "the_crystal's_edges": {"r²SCAN+rVV10": {"top": {"ionisation_energy": 8.35, "electron_affinity": 3.8}, "bottom": {"ionisation_energy": 8.36, "electron_affinity": 3.8}, "gap": 4.56}, "one-shot HSE06": {"top": {"ionisation_energy": 9.09, "electron_affinity": 3.34}, "bottom": {"ionisation_energy": 9.09, "electron_affinity": 3.34}, "gap": 5.75}}, "change_in_the_crystal's_ionisation_energy_from_the_bare_film_as_the_faces'_mean": {"r²SCAN+rVV10": 1.0, "one-shot HSE06": 0.99, "methods_agree_on_the_sign": "yes"}}, "r²SCAN+rVV10_structure": {"about": "Coordinations are Hoppe's effective ones, with their weighted bond lengths. An anion's charge is Bader's, with its hydrogens'. A face's anions are those down to 1.2 Å under its outer layer of cations.", "space_group_within_0.05_A": "P-1", "its_cut_leaves_two_like_faces": true, "the_crystal": {"coordination": 6.8, "bond_A": 2.125, "bader_charge_e": 2.65, "anions": ["4 O on 3 cations at 2.08 Å, -1.30 e", "4 O on 4 cations at 2.19 Å, -1.35 e"]}, "layers_of_cations_from_the_top": {"coordination": [5.9, 6.7, 6.7, 6.7, 5.9], "bond_A": [2.157, 2.127, 2.125, 2.127, 2.157], "bader_charge_e": [2.62, 2.65, 2.65, 2.65, 2.62]}, "spacings_between_them_A": [2.814, 2.808, 2.808, 2.814], "their_changes_from_the_crystal's_percent": [0.1, -0.1, -0.1, 0.1], "each_face's_anions_and_any_foreign_ones_inside": {"top": ["1 Cl on 1 cation at 2.44 Å, -0.67 e", "1 Cl on 2 cations at 2.58 Å, -0.67 e", "1 O on 2 cations at 1.97 Å, -1.24 e", "3 O on 3 cations at 2.14 Å, -1.33 e", "2 O on 4 cations at 2.18 Å, -1.34 e"], "bottom": ["1 Cl on 1 cation at 2.44 Å, -0.67 e", "1 Cl on 2 cations at 2.58 Å, -0.67 e", "1 O on 2 cations at 1.97 Å, -1.24 e", "3 O on 3 cations at 2.14 Å, -1.33 e", "2 O on 4 cations at 2.18 Å, -1.34 e"]}, "cell_A": [[7.262, 0.0, 0.0], [-3.105, 6.691, 0.0], [0.0, 0.0, 29.3]], "fractional_positions": {"Cl": "0.3851 0.6838 0.7610; 0.2945 0.2218 0.7584; 0.2677 0.9268 0.2416; 0.1751 0.4646 0.2390", "O": "0.9763 0.3637 0.7189; 0.5564 0.0525 0.7105; 0.9441 0.8413 0.7091; 0.5689 0.5127 0.6734; 0.1857 0.6880 0.6723; 0.1478 0.1771 0.6638; 0.8052 0.2882 0.6452; 0.6957 0.9072 0.6361; 0.3506 0.0123 0.6264; 0.8976 0.6648 0.6201; 0.2972 0.5007 0.6151; 0.5385 0.3365 0.5786; 0.9380 0.1621 0.5704; 0.4817 0.8188 0.5641; 0.1505 0.9335 0.5540; 0.0459 0.5565 0.5412; 0.7143 0.6698 0.5324; 0.2658 0.3289 0.5248; 0.6603 0.1577 0.5183; 0.9014 0.9903 0.4817; 0.2959 0.8193 0.4752; 0.8474 0.4782 0.4676; 0.5158 0.5916 0.4588; 0.4111 0.2146 0.4460; 0.0799 0.3293 0.4359; 0.6237 0.9860 0.4296; 0.0231 0.8115 0.4214; 0.2646 0.6473 0.3849; 0.6641 0.4833 0.3799; 0.2111 0.1358 0.3736; 0.8661 0.2409 0.3639; 0.7565 0.8599 0.3548; 0.4140 0.9709 0.3362; 0.3760 0.4600 0.3277; 0.9928 0.6354 0.3266; 0.6177 0.3068 0.2908; 0.0055 0.0956 0.2895; 0.5854 0.7843 0.2810", "Hf": "0.2687 0.9827 0.6954; 0.2772 0.4680 0.6938; 0.8241 0.0721 0.6931; 0.8578 0.5455 0.6851; 0.6162 0.6438 0.6020; 0.1853 0.7177 0.5972; 0.6543 0.1194 0.5928; 0.2170 0.1926 0.5913; 0.9849 0.3008 0.5052; 0.5493 0.3757 0.5028; 0.0123 0.7723 0.4972; 0.5768 0.8473 0.4948; 0.3447 0.9554 0.4087; 0.9074 0.0287 0.4072; 0.3764 0.4304 0.4028; 0.9455 0.5043 0.3980; 0.7039 0.6025 0.3148; 0.7377 0.0759 0.3069; 0.2845 0.6800 0.3062; 0.2932 0.1653 0.3046"}}, "run_times": ["a crystal's r²SCAN+rVV10 relaxation in VASP, with steps from PET-MAD (12 atoms): 473 s on 16 vCPUs (AMD EPYC).", "a search of the faces with the learned potential PET-MAD, 5 runs (60 to 62 atoms): 140 to 295 s each on 16 vCPUs (AMD EPYC, Intel Xeon).", "a film's r²SCAN+rVV10 relaxation in VASP, with steps from PET-MAD, 5 runs (60 to 62 atoms): 663 to 2,030 s each on 16 vCPUs (AMD EPYC, Intel Xeon).", "relaxations with the learned potential PET-MAD, 3 runs (60 to 62 atoms): 32 to 104 s each on 8 vCPUs (AMD EPYC, Intel Xeon).", "a film's single points in VASP, in r²SCAN+rVV10, r²SCAN, PBEsol and the LDA, with Bader's charges by critic2, 2 runs (60 to 62 atoms): 888 to 1,193 s each on 16 vCPUs (AMD EPYC).", "a film's one-shot HSE06 single point in VASP, after one in r²SCAN+rVV10 (62 atoms): 840 s on 32 vCPUs (Intel Xeon).", "a crystal's single points in VASP, in r²SCAN+rVV10, r²SCAN, PBEsol and the LDA, with Bader's charges by critic2 (12 atoms): 330 s on 8 vCPUs (AMD EPYC).", "a crystal's one-shot HSE06 single point in VASP, after one in r²SCAN+rVV10, 2 runs (12 atoms): 135 to 345 s each on 8 vCPUs (AMD EPYC).", "a crystal's single points in VASP, in r²SCAN+rVV10, r²SCAN, PBEsol and the LDA, with Bader's charges by critic2 (12 atoms): 176 s on 16 vCPUs (AMD EPYC).", "a film's one-shot HSE06 single point in VASP, after one in r²SCAN+rVV10 (60 atoms): 1,817 s on 16 vCPUs (AMD EPYC).", "a molecule's r²SCAN+rVV10 relaxation in VASP, and its single points in the other functionals, 2 runs (2 to 3 atoms): 239 to 457 s each on 16 vCPUs (AMD EPYC)."]}